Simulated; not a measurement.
{"formula": "Cs2Ce2ScS6", "space_group": "C2/m", "property": "electric field gradients and quadrupole couplings", "method": {"name": "r²SCAN+rVV10", "program": "dft", "known_error": "In our tests on 74 crystals, none a known magnet or with a U, 83 quadrupole couplings lay typically 10% from the measured ones, but small ones can be far off, and in four salts with nearly degenerate d orbitals Fe's Mössbauer splittings were mostly 1.6 to 3 times too large."}, "notes": ["The gradients are for atoms at rest. Vzz is the tensor's principal value of largest size. A coupling is the size of eQVzz/h, for the isotope's tabulated quadrupole moment Q (Stone, IAEA, INDC(NDS)-0833, 2021). A site's number counts its element's sites in the structure's order.", "Spin–orbit coupling is left out, which can move the gradients at and beside Ce. In our tests it moved some heavy elements' by next to nothing, and Bi's in Bi₂Se₃ by over half.", "The gradients are those of the magnetic state, whose order, uneven filling of the orbitals or slight distortion can give a site a gradient or an asymmetry that the structure's symmetry forbids. Where it makes a site's atoms differ, the largest is given. An NQR line leaves out the hyperfine field of that order, which would split it.", "The remaining notes are on the crystal's structure and ground state.", "r²SCAN leaves the 4f electron of trivalent Ce at the Fermi level, which can make an insulator a metal. A partly filled 4f shell has several states in r²SCAN, and a calculation can end in one that is up to 0.1 eV per atom above the lowest.", "r²SCAN+rVV10 can give a metal moments that are too large, or that the real one lacks, and can choose the wrong order."], "caution": "Some of these results are doubtful; see the notes after them.", "values": {"sites": {"Cs": {"Vzz_1e21_V_per_m2": -13.4, "asymmetry": 0.05, "isotope": "133Cs", "quadrupole_coupling_size_MHz": 1.12, "highest_NQR_line_MHz": 0.239}, "Ce": {"Vzz_1e21_V_per_m2": null}, "Sc": {"Vzz_1e21_V_per_m2": -0.56, "asymmetry": 1.0, "isotope": "45Sc", "quadrupole_coupling_size_MHz": 2.97, "highest_NQR_line_MHz": 0.569}, "S1": {"Vzz_1e21_V_per_m2": 1.19, "asymmetry": 0.74, "isotope": "33S", "quadrupole_coupling_size_MHz": 1.99, "highest_NQR_line_MHz": 1.08}, "S2": {"Vzz_1e21_V_per_m2": 1.36, "asymmetry": 0.62, "isotope": "33S", "quadrupole_coupling_size_MHz": 2.28, "highest_NQR_line_MHz": 1.21}}}, "structure": {"cell": {"a": 6.984, "b": 12.01, "c": 8.465, "beta": 106.11}, "sites": [["Cs", "4g", 0, 0.1684, 0], ["Ce", "4h", 0, 0.3336, 0.5], ["Sc", "2c", 0, 0, 0.5], ["S", "4i", 0.2547, 0, 0.324], ["S", "8j", 0.2186, 0.1588, 0.6771]], "relaxed_in": "r²SCAN+rVV10", "starting_structure": "a calculated one from the Alexandria database"}, "ground_state": {"method": "r²SCAN+rVV10", "program": "dft", "energy_above_hull_meV_per_atom": 24, "magnetic_order": "ferromagnetic", "kind_of_order_is_decided_in_this_method": false}, "notes_on_the_results": {"notes": ["In 10²¹ V/m², Vzz comes out as +7.72 (asymmetry 0.01) at Ce. That isn't given as a value, since the f shell may be partly filled, and this calculation can't be relied on for which of its orbitals are filled.", "At Cs, S1 and S2, a coarser mesh of k-points may change the gradient by up to a quarter, or by 0.04 × 10²¹ V/m² where it is small.", "Where the asymmetry is near 1, Vzz's sign and axis say little.", "The remaining notes are on the crystal's structure and ground state.", "The magnetic order is undecided, since the lowest states are too close to rank with confidence.", "The ground state's Fermi level lies less than 0.1 eV above a gap of about 1.3 eV, with 1 electron between them for every 11 atoms, and less than 0.1 eV below a gap of about 0.6 eV, with 1 hole between them for every 11 atoms."]}, "run_times": {"this_property": ["r²SCAN+rVV10 single point with electric field gradients, 2 runs (11 atoms, spin-polarised): 92 s (567 k-points) and 2.3 min (240 k-points) on 16 vCPUs."]}}